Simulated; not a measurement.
{"formula": "Ba3SrRu2O9", "space_group": "P-3m1", "property": "phonon spectrum", "method": {"name": "harmonic phonons by finite displacements in r²SCAN", "program": "The DFT code for the forces and phonopy 4.13 for the interpolation, with our own scripts for the force constants and sums", "known_error": "In our tests of r²SCAN on magnetic insulators, mostly with a U, the highest optical frequency at Γ, without any longitudinal shift, was typically 1% from the measured one and at worst 35% (17 crystals), and the entropy, which lacks the spins' part, up to 22% too low (4)."}, "notes": ["The force constants are from frozen waves at 4 distinct wavevectors, on a superlattice that is at least 11 Å across.", "The LO–TO splitting is from Born charges and ε∞ found by perturbation theory with PBEsol+U, on the crystal as relaxed in PBEsol+U, with a U of 3.5 eV on Ru, so the longitudinal modes and the highest frequency are less sure than the rest.", "The sums over the modes are given whether or not the crystal survives to each temperature, and leave out anharmonicity, thermal expansion and the spins' part.", "An instability between the calculated wavevectors could be missed, as could a weak one to a uniform strain.", "The Debye temperature is that of a Debye spectrum with the same mean frequency, and can lie far from the usual one, which rests on the sound waves.", "The dispersion's lines are in the reciprocal axes of the conventional cell, and run from Γ up to the wave that doubles the primitive cell. A point with * is interpolated, which is least sure for the lowest branches, and can make a real mode imaginary. At ζ = 0 the longitudinal modes have their shift for that direction.", "The remaining notes are on the crystal's structure and ground state.", "r²SCAN can choose the wrong magnetic order, or give one to a crystal that really has none."], "caution": "The crystal's structure or ground state is in some doubt; see the notes after the results.", "structure": {"cell": {"a": 5.868, "c": 7.411}, "sites": [["Ba", "1a", 0, 0, 0], ["Ba", "2d", "1/3", "2/3", 0.3112], ["Sr", "1b", 0, 0, 0.5], ["Ru", "2d", "1/3", "2/3", 0.8428], ["O", "3e", 0.5, 0, 0], ["O", "6i", 0.1813, 0.8187, 0.6985]], "relaxed_in": "r²SCAN", "starting_structure": "a calculated one from the Alexandria database"}, "values": {"has_imaginary_modes": false, "highest_frequency_cm-1": 788, "optical_frequencies_at_gamma_cm-1": [77, 81, 85, 85, 88, 88, 91, 102, 102, 116, 117, 117, 135, 135, 157, 195, 195, 210, 228, 273, 273, 273, 273, 290, 329, 329, 347, 347, 354, 362, 362, 382, 398, 480, 480, 555, 626, 626, 631, 631, 732, 787], "frequencies_at_zone_boundary_cm-1": {"A": [29, 29, 49, 60, 66, 66, 72, 72, 95, 101, 101, 108, 132, 132, 132, 132, 156, 157, 170, 188, 188, 266, 275, 275, 284, 284, 288, 333, 333, 338, 338, 363, 364, 364, 401, 404, 482, 482, 629, 629, 630, 630, 637, 768, 788], "L": [46, 69, 77, 81, 82, 83, 88, 94, 100, 110, 117, 122, 141, 142, 155, 167, 173, 175, 198, 209, 218, 219, 223, 239, 292, 314, 321, 324, 325, 339, 343, 358, 360, 396, 408, 422, 478, 504, 534, 626, 634, 656, 712, 735, 764], "M": [69, 72, 74, 77, 78, 85, 90, 90, 96, 101, 122, 129, 132, 140, 157, 158, 173, 182, 191, 206, 212, 221, 232, 251, 283, 303, 317, 322, 332, 334, 362, 363, 374, 400, 409, 416, 479, 506, 535, 630, 630, 643, 733, 741, 753]}, "dispersion_cm-1": {"(ζ, 0, 0)": {"ζ = 0": [0, 0, 0, 77, 81, 85, 85, 88, 91, 94, 102, 107, 116, 117, 131, 135, 135, 157, 195, 210, 212, 228, 273, 273, 273, 273, 290, 329, 347, 347, 354, 362, 362, 382, 398, 399, 480, 522, 555, 626, 631, 631, 712, 732, 787], "ζ = 1/4*": [49, 51, 74, 80, 80, 83, 87, 95, 95, 97, 114, 119, 124, 128, 139, 140, 151, 182, 187, 195, 207, 231, 250, 261, 280, 289, 307, 327, 333, 346, 361, 362, 369, 393, 399, 409, 480, 514, 545, 628, 631, 638, 723, 733, 774], "ζ = 1/2": [69, 72, 74, 77, 78, 85, 90, 90, 96, 101, 122, 129, 132, 140, 157, 158, 173, 182, 191, 206, 212, 221, 232, 251, 283, 303, 317, 322, 332, 334, 362, 363, 374, 400, 409, 416, 479, 506, 535, 630, 630, 643, 733, 741, 753]}, "(ζ, ζ, 0)": {"ζ = 0": [0, 0, 0, 77, 81, 85, 85, 88, 91, 94, 102, 107, 116, 117, 131, 135, 135, 157, 195, 210, 212, 228, 273, 273, 273, 273, 290, 329, 347, 347, 354, 362, 362, 382, 398, 399, 480, 522, 555, 626, 631, 631, 712, 732, 787], "ζ = 1/3*": [72, 72, 74, 74, 79, 89, 98, 100, 100, 106, 113, 113, 139, 139, 157, 172, 180, 180, 198, 198, 217, 229, 234, 234, 290, 305, 305, 330, 340, 340, 347, 370, 370, 408, 411, 411, 476, 521, 521, 626, 626, 648, 737, 737, 754], "ζ = 1/2": [69, 72, 74, 77, 78, 85, 90, 90, 96, 101, 122, 129, 132, 140, 157, 158, 173, 182, 191, 206, 212, 221, 232, 251, 283, 303, 317, 322, 332, 334, 362, 363, 374, 400, 409, 416, 479, 506, 535, 630, 630, 643, 733, 741, 753]}, "(0, 0, ζ)": {"ζ = 0": [0, 0, 0, 77, 81, 85, 85, 88, 88, 99, 102, 102, 117, 117, 129, 135, 135, 157, 195, 195, 228, 239, 273, 273, 273, 273, 290, 329, 329, 347, 347, 362, 362, 377, 391, 398, 480, 480, 626, 626, 631, 631, 634, 764, 787], "ζ = 1/4*": [36, 36, 43, 63, 63, 63, 86, 86, 90, 100, 100, 103, 119, 119, 131, 140, 140, 164, 191, 191, 197, 258, 272, 272, 280, 280, 289, 331, 331, 343, 343, 363, 363, 369, 395, 403, 481, 481, 627, 627, 631, 631, 636, 766, 788], "ζ = 1/2": [29, 29, 49, 60, 66, 66, 72, 72, 95, 101, 101, 108, 132, 132, 132, 132, 156, 157, 170, 188, 188, 266, 275, 275, 284, 284, 288, 333, 333, 338, 338, 363, 364, 364, 401, 404, 482, 482, 629, 629, 630, 630, 637, 768, 788]}}, "density_of_states": {"bin_width_cm-1": 40, "percent_of_modes": [0, 10, 16, 10, 8, 7, 3, 6, 10, 6, 5, 2, 3, 2, 0, 5, 2, 1, 4, 2]}, "mean_frequency_cm-1": 291, "mean_frequency_by_element_cm-1": {"Ba": 91, "Sr": 183, "Ru": 260, "O": 377}, "debye_temperature_of_the_mean_frequency_K": 559, "widest_gap_cm-1": 54, "branch_groups": [{"branches": 36, "range_cm-1": [0, 422], "kinetic_energy_percent": {"O": 51, "Ba": 25, "Ru": 15}}, {"branches": 9, "range_cm-1": [476, 788], "kinetic_energy_percent": {"O": 94}}], "zero_point_energy_meV_per_atom": 54.2, "vibrational_free_energy_meV_per_atom": {"50 K": 54, "100 K": 51, "200 K": 37, "298 K": 15, "600 K": -91, "1000 K": -289}, "vibrational_entropy_J_per_K_mol_atoms": {"50 K": 2.6, "100 K": 8.1, "200 K": 17.9, "298 K": 25.5, "600 K": 41.1, "1000 K": 53.4}, "isochoric_heat_capacity_J_per_K_mol_atoms": {"50 K": 5.2, "100 K": 10.9, "200 K": 17.4, "298 K": 20.5, "600 K": 23.6, "1000 K": 24.4}, "isochoric_specific_heat_at_298_K_J_per_g_K": 0.363, "mean_on_site_force_constant_N_per_m": {"Ba": 80, "Sr": 195, "Ru": 543, "O": 171}, "rms_displacement_along_one_axis_at_298_K_Å": {"Ba": 0.092, "Sr": 0.067, "Ru": 0.059, "O": 0.107}, "rms_displacement_along_one_axis_at_0_K_Å": {"Ba": 0.039, "Sr": 0.035, "Ru": 0.03, "O": 0.064}, "rms_displacement_by_axis_at_298_K_Å": {"Ba": {"c": 0.099, "perpendicular to c": 0.088}, "Sr": {"c": 0.063, "perpendicular to c": 0.069}, "Ru": {"c": 0.062, "perpendicular to c": 0.057}, "O": {"c": 0.111, "perpendicular to c": 0.106}}}, "ground_state": {"method": "r²SCAN", "program": "dft", "energy_above_hull_meV_per_atom": 0, "magnetic_order": "antiferromagnetic"}, "notes_on_the_results": {"notes": ["The optical frequencies at Γ are without the shift of the longitudinal modes, which takes none above the highest.", "The zone's boundary is listed only where a wave doubles the cell. The softest mode there has 80% of its kinetic energy on O and 14% on Ba. O moves furthest.", "The forces are those of its calculated antiferromagnetic order at 0 K.", "The remaining notes are on the crystal's structure and ground state.", "Without a U, the gap in r²SCAN of a compound with moments on an open d shell can be several times too narrow.", "The ground state leaves out spin–orbit coupling, which is strong on Ru, and can change or remove the moments, and with them the order and any gap."]}, "run_times": {"this_property": ["r²SCAN single point (15 atoms, 144 k-points, spin-polarised): 53 s on 4 vCPUs (Intel Xeon).", "r²SCAN single point, 52 runs (spin-polarised): from 12 s (15 atoms, 144 k-points) to 1.9 min (30 atoms, 72 k-points) on 16 vCPUs, summing to 49 min.", "PBEsol+U single point, 2 runs (15 atoms, spin-polarised): 13 s (48 k-points) and 30 s (240 k-points) on 4 vCPUs (Intel Xeon).", "PBEsol+U relaxation (15 atoms, 48 k-points, spin-polarised, 5 steps): 22 s on 4 vCPUs (Intel Xeon).", "PBEsol+U single point with band energies (15 atoms, 240 k-points, bands at 39 k-points, spin-polarised): 10 s on 16 vCPUs (AMD EPYC).", "PBEsol+U single point with band energies (15 atoms, 240 k-points, bands at 13 k-points, spin-polarised): 40 s on 4 vCPUs (Intel Xeon).", "PBEsol+U DFPT permittivity and Born charges with their ground state (15 atoms, 135 k-points, further k-points of its own for the field's response, spin-polarised): 49 s on 16 vCPUs (Intel Xeon).", "phonopy, phonon spectrum and thermal properties from given force constants (15 atoms): 4 s on 4 vCPUs (AMD EPYC).", "phonopy, phonon density of states from given force constants (15 atoms): 2 s on 4 vCPUs (AMD EPYC).", "phonopy, phonon dispersion from given force constants (15 atoms): 2 s on 4 vCPUs (AMD EPYC).", "Together these used 13 vCPU-hours."]}}